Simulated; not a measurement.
{"formula": "ZrFe4Ag", "space_group": "F-43m", "property": "magnetic ground state among collinear orders", "method": {"name": "r²SCAN", "program": "dft", "known_error": "On metals of V to Ni other than oxides and halides in our tests, it told rightly whether a magnet has a net moment or is an antiferromagnet in 82 of 96, made strong magnets' net moments 14% too large on average, and gave moments to 13 of 22 that have no magnetic order. Its competing phases and elements may have used any of our builds. Put on one zero, their energies agreed within 0.13 meV per atom in nine of ten, but about one magnetic run in fifty ended in another state."}, "notes": ["The moments are spins alone, and a site's is that within a sphere whose radius is about 0.4 of its atom's shortest bond.", "The polarisation is averaged over about 0.1 eV.", "Moments that are too large can reverse the polarisation's sign, as they do in iron.", "r²SCAN puts the magnetic metals Cr, Fe and Co too low in energy beside many of their compounds, so one that has been made can seem unstable, most of all where that element is among its competing phases.", "In our tests r²SCAN made most magnetic metals' net moments too large, a few by over half. A weak moment can be several times too large, and even a large one may not be real."], "caution": "Some of these results are doubtful; see the notes after them.", "structure": {"cell": {"a": 7.001}, "sites": [["Zr", "4a", 0, 0, 0], ["Fe", "16e", 0.6262, 0.6262, 0.6262], ["Ag", "4c", 0.25, 0.25, 0.25]], "relaxed_in": "r²SCAN", "starting_structure": "a calculated one from the Alexandria database"}, "values": {"magnetic_order": "ferrimagnetic", "kind_of_order_is_decided_in_this_method": true, "net_moment_μB_per_formula_unit": 9.04, "magnetisation_T": 1.23, "site_moments_μB": {"Zr": -0.66, "Fe": 2.65}, "spin_polarisation_at_fermi_level_percent": 16, "list_of_orders": [{"order": "parallel spins on Fe with Zr opposed", "energy_meV_per_magnetic_atom": 0}, {"order": "spins opposed in none of the Fe–Fe pairs at 2.45 Å and half at 2.50 Å", "energy_meV_per_magnetic_atom": 97}, {"order": "spins opposed in none of the Fe–Fe pairs at 2.45 Å and 2/3 at 2.50 Å", "energy_meV_per_magnetic_atom": 141}, {"order": "spins opposed in half of the Fe–Fe pairs at 2.45 Å and none at 2.50 Å", "energy_meV_per_magnetic_atom": 187}]}, "ground_state": {"method": "r²SCAN", "program": "dft", "energy_above_hull_meV_per_atom": 108}, "notes_on_the_results": {"notes": ["By their coarse meshes of k-points, the list's energies can be several meV off.", "This is the lowest state found from nine collinear starts. The list's distances and energies, per Fe, are from rougher runs with fewer k-points, on the structure relaxed from parallel spins. With the two compared states relaxed and with the full k-points, the best other state whose large spins aren't parallel lies 92 meV per Fe higher. The list leaves out further states, from +195 up."]}}